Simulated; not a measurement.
{"formula": "Gd4Al4O11", "space_group": "P1", "property": "Bader charges", "method": {"name": "r²SCAN, with Bader's analysis of the density", "program": "our DFT code", "known_error": "In our tests on over 100 crystals, our DFT code's and VASP's mean charges of an element differed by 0.01 e in the median, and by about 0.3 e at most, in perchlorates, where our DFT code's match a calculation with all the electrons."}, "notes": ["Sites are numbered by element in the order of the structure's list, and are given only where an element's atoms differ by 0.05 e or more.", "A Bader charge is not an oxidation state: in a salt it's usually smaller, and in an alloy it also counts how the atoms share the space.", "Our own script averages the atoms' charges, and gives any maximum of the density on a bond between two like atoms of a non-metal or metalloid to those atoms.", "The remaining notes are on the crystal's structure and ground state.", "The gap in r²SCAN is typically 20 to 30% too narrow, by our tests.", "r²SCAN can choose the wrong magnetic order, or give one to a crystal that really has none."], "caution": "The crystal's structure or ground state is in some doubt; see the notes after the results.", "values": {"mean_charges_e": {"Gd": 2.07, "Al": 2.33, "O": -1.6}, "charges_of_unlike_sites_e": {"Gd1": 2.14, "Gd2": 2.04, "Gd3": 2.02, "Gd4": 2.08, "Al1": 2.59, "Al2": 1.96, "Al3": 2.17, "Al4": 2.59}, "mean_basin_volumes_Å3": {"Gd": 14.1, "Al": 4.9, "O": 11.8}}, "structure": {"cell": {"a": 5.252, "b": 5.275, "c": 7.44, "alpha": 89.93, "beta": 89.93, "gamma": 89.73}, "sites": [["Gd", "1a", 0, 0, 0], ["Gd", "1a", 0.015, 0.069, 0.5011], ["Gd", "1a", 0.4961, 0.5654, 0.504], ["Gd", "1a", 0.5143, 0.4984, 0.0021], ["Al", "1a", 0.0066, 0.5342, 0.2513], ["Al", "1a", 0.0064, 0.5327, 0.7512], ["Al", "1a", 0.5073, 0.0323, 0.7516], ["Al", "1a", 0.5073, 0.0334, 0.252], ["O", "1a", 0.0799, 0.5454, 0.0004], ["O", "1a", 0.2251, 0.8164, 0.2892], ["O", "1a", 0.2276, 0.8134, 0.7127], ["O", "1a", 0.2897, 0.3172, 0.2912], ["O", "1a", 0.4335, 0.0496, 0.0005], ["O", "1a", 0.5758, 0.0242, 0.5026], ["O", "1a", 0.7264, 0.7527, 0.7901], ["O", "1a", 0.7247, 0.7513, 0.2121], ["O", "1a", 0.7851, 0.2536, 0.7883], ["O", "1a", 0.7903, 0.2501, 0.2127], ["O", "1a", 0.9352, 0.5206, 0.5016]], "relaxed_in": "r²SCAN", "starting_structure": "a calculated one from the Open Quantum Materials Database"}, "ground_state": {"method": "r²SCAN", "program": "our DFT code", "energy_above_hull_meV_per_atom": 76, "magnetic_order": "antiferromagnetic", "kind_of_order_is_decided_in_this_method": false}, "notes_on_the_results": {"notes": ["The remaining notes are on the crystal's structure and ground state.", "The magnetic order is undecided, since the lowest states are too close to rank with confidence."]}, "run_times": {"this_property": ["Our DFT code, r²SCAN single point with Bader charges (38 atoms, 98 k-points, spin-polarised): 2.0 min on 16 vCPUs (AMD EPYC)."]}}